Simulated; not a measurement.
{"series": "Loss of F from HfFₙCl₄₋ₙ as a radical, in the gas", "what_changes": "the number of F ligands, n", "about": "These values are gathered from the members' own records, and the series may have further members that aren't given here. A pair of members is compared in the methods that have both. The methods disagree on it if two put it in opposite orders, each by more than any stated margin, and it's otherwise too close to tell if one is within that margin. Signs are counted likewise. A percentage is null where the mean size is within the margin. Agreement between methods doesn't show that they're right.", "quantities": [{"quantity": "the reaction's enthalpy at 298 K, in kJ/mol", "methods_and_checks": ["Single points, in Gaussian bases, on PBE0-D3(BJ) structures, with shared vibrational and spin–orbit terms. CCSD(T) is in a triple-zeta basis, with MP2's correction to quadruple zeta. A member may never have been made. The check that follows covers only the members that are marked as within it. On 30 measured transition metals' bond enthalpies (nearly all to F, Cl or methyl, and none of them to Zr or Hf), ωB97M-V is off by a mean of 18 kJ/mol (4.8%), and passes the marks that were set beforehand."], "members": [{"member": "HfFCl3", "ωB97M-V": 657.9, "PBE0-D3(BJ)": 644.6, "r²SCAN-D4": 659.2, "ωB97M(2)": 655.5, "CCSD(T)": 665.6}, {"member": "HfF2Cl2", "ωB97M-V": 660.5, "PBE0-D3(BJ)": 646.1, "r²SCAN-D4": 660.5, "ωB97M(2)": 657.3, "CCSD(T)": 668.7}, {"member": "HfF3Cl", "ωB97M-V": 663.3, "PBE0-D3(BJ)": 647.8, "r²SCAN-D4": 661.8, "ωB97M(2)": 659.2, "CCSD(T)": 671.8}, {"member": "HfF4", "ωB97M-V": 665.3, "PBE0-D3(BJ)": 648.9, "r²SCAN-D4": 662.4, "ωB97M(2)": 660.6, "CCSD(T)": 674.3}], "agreement": {"margin": 4.0, "all methods": {"on_each_member's_sign": {"agree": 4, "disagree": 0}, "on_each_pair's_order": {"agree": 0, "disagree": 0, "too_close_to_tell": 6}}, "PBE0-D3(BJ) against ωB97M-V": {"on_each_member's_sign": {"agree": 4, "disagree": 0}, "on_each_pair's_order": {"agree": 1, "disagree": 0, "too_close_to_tell": 5}, "mean_difference": -14.9, "mean_absolute_difference_as_percent_of_the_mean_size": 2.3, "mean_absolute_difference_in_changes_between_members_as_percent_of_their_mean_size": 41.6}, "r²SCAN-D4 against ωB97M-V": {"on_each_member's_sign": {"agree": 4, "disagree": 0}, "on_each_pair's_order": {"agree": 0, "disagree": 0, "too_close_to_tell": 6}, "mean_difference": -0.775, "mean_absolute_difference_as_percent_of_the_mean_size": 0.2, "mean_absolute_difference_in_changes_between_members_as_percent_of_their_mean_size": 56.4}, "ωB97M(2) against ωB97M-V": {"on_each_member's_sign": {"agree": 4, "disagree": 0}, "on_each_pair's_order": {"agree": 1, "disagree": 0, "too_close_to_tell": 5}, "mean_difference": -3.6, "mean_absolute_difference_as_percent_of_the_mean_size": 0.5, "mean_absolute_difference_in_changes_between_members_as_percent_of_their_mean_size": 31.2}, "CCSD(T) against ωB97M-V": {"on_each_member's_sign": {"agree": 4, "disagree": 0}, "on_each_pair's_order": {"agree": 3, "disagree": 0, "too_close_to_tell": 3}, "mean_difference": 8.35, "mean_absolute_difference_as_percent_of_the_mean_size": 1.3, "mean_absolute_difference_in_changes_between_members_as_percent_of_their_mean_size": 16.8}}}, {"quantity": "the length of the bond that breaks, in Å", "methods_and_checks": ["Relaxed in PBE0-D3(BJ), in the DFT code. On 33 measured gas-phase bond lengths, PBE0-D3(BJ) is off by a mean of 0.009 Å (0.5%), and passes the marks that were set beforehand."], "members": [{"member": "HfFCl3", "PBE0-D3(BJ)": 1.871}, {"member": "HfF2Cl2", "PBE0-D3(BJ)": 1.876}, {"member": "HfF3Cl", "PBE0-D3(BJ)": 1.881}, {"member": "HfF4", "PBE0-D3(BJ)": 1.887}]}]}